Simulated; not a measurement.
{"formula": "Ca3Ga3SbSi2O14", "space_group": "P321", "property": "elastic stiffness", "method": {"name": "r²SCAN, from the stresses under strains of about 1% with the atoms relaxed, at 0 K", "program": "dft", "known_error": "In our tests of r²SCAN on semiconductors and insulators without moments, the bulk modulus was typically 6% from the measured one (167 crystals), and the shear modulus 4%, mostly too high (57)."}, "notes": ["The constants are the independent ones, in Voigt's notation, with x along a and y in the plane of a and b.", "The first three moduli are a polycrystal's, as Hill's means of Reuss's and Voigt's bounds, and they give the sound speeds and the Debye temperature. The hydrostatic bulk modulus is a single crystal's, in the limit of zero pressure. The minimum conductivity is Cahill's estimate of what vibrations alone would carry in the same solid fully disordered, at high temperature, and isn't the crystal's.", "An elastically stable crystal can still have unstable vibrations.", "The values leave out spin–orbit coupling.", "The remaining notes are on the crystal's structure and ground state.", "The gap in r²SCAN is typically 20 to 30% too narrow, by our tests."], "values": {"bulk_modulus_GPa": 116, "shear_modulus_GPa": 40.1, "young_modulus_GPa": 108, "poisson_ratio": 0.34, "elastically_stable": true, "elastic_constants_GPa": {"C11": 162, "C12": 84.9, "C13": 81.4, "C33": 232, "C44": 32.7, "C14": 1.7}, "density_g_per_cm3": 4.28, "hydrostatic_bulk_modulus_GPa": 114, "bulk_modulus_bounds_GPa": [114, 117], "shear_modulus_bounds_GPa": [38.7, 41.4], "universal_anisotropy_index": 0.37, "bulk_over_shear_modulus": 2.89, "young_moduli_along_x_y_z_GPa": [110, 110, 178], "linear_compressibilities_along_x_y_z_per_TPa": [3.42, 3.42, 1.91], "longitudinal_sound_speed_km_per_s": 6.28, "transverse_sound_speed_km_per_s": 3.06, "mean_sound_speed_km_per_s": 3.44, "debye_temperature_K": 443, "minimum_lattice_thermal_conductivity_W_per_m_K": 1.3}, "structure": {"cell": {"a": 8.099, "c": 4.994}, "sites": [["Ca", "3e", 0.4265, 0, 0], ["Ga", "3f", 0.7467, 0, 0.5], ["Sb", "1a", 0, 0, 0], ["Si", "2d", "1/3", "2/3", 0.4512], ["O", "2d", "1/3", "2/3", 0.7712], ["O", "6g", 0.0857, 0.2256, 0.7661], ["O", "6g", 0.156, 0.68, 0.3128]], "relaxed_in": "r²SCAN", "starting_structure": "a calculated one from the Materials Cloud three-dimensional crystals database, as copied in the data set Massive Atomic Diversity"}, "ground_state": {"method": "r²SCAN", "program": "dft", "energy_above_hull_meV_per_atom": 0, "magnetic_order": "none"}, "run_times": {"this_property": ["r²SCAN relaxation in a fixed cell for the elastic constants, 5 runs (23 atoms, 72 k-points): from 10 s (2 steps) to 44 s (6 steps) on 16 vCPUs (AMD EPYC), summing to 2.5 min."]}}